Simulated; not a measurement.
{"formula": "LaMg2InSn", "space_group": "Cmcm", "property": "orbital make-up of the electronic states", "method": {"name": "r²SCAN, with Löwdin's projections of the states", "program": "our DFT code", "known_error": "In our tests on 61 crystals, our DFT code and VASP agreed within 0.05 eV on a centre and 1 point on a share nine times in ten, but another choice of orbitals often changes a share by 10 to 60% of itself, and typically moves a centre by 0.1 eV, or by 0.3 for an early metal's d and 0.7 for a metal's p."}, "notes": ["Our DFT code projects the states on free atoms' orbitals, made orthogonal by Löwdin's method, and our own script averages over energy, so counts and shares are approximate.", "A shell's centre is the mean energy of the middle 80% of its filled states, over all its element's atoms, and its marks are the means around their 10% and 90% points. Its count includes its share of the bonds, so a formally empty shell has one too.", "Energies are from the Fermi level, and states are counted down to −12 eV, or −17 for La 5d, In 5s, In 5p, Sn 5s and Sn 5p. A shell may have gaps between its marks, so its centre is a mean and needn't be a level. Weight in a distant band can pull a mark far out, and the centre too.", "Densities of states are of both spins, and are converged to about 5%, except beside narrow peaks and in dips. Those at the Fermi level are averaged over about 0.1 eV, so beside a steep edge they take in its tail.", "The rest of the states lies in shells that aren't named, such as most elements' outer s, or in no orbital, as between the atoms. Most metals' empty p shells aren't projected on, so their neighbours' counts and shares take in part of that weight.", "The d shell of La is wide enough to take in part of the neighbours' states, so its weight in the filled states and at the Fermi level can be too high.", "The f shell of La is empty in the free atom, so its count is mixed in from other states, and its weight in the filled states and at the Fermi level depends much on the projection.", "These states are calculated without spin–orbit coupling, which would split In 5p and Sn 5p."], "structure": {"cell": {"a": 4.792, "b": 11.338, "c": 9.691}, "sites": [["La", "4c", 0, 0.4482, 0.25], ["Mg", "8f", 0, 0.2658, 0.5859], ["In", "4a", 0, 0, 0], ["Sn", "4c", 0, 0.1658, 0.25]], "relaxed_in": "r²SCAN", "starting_structure": "a calculated one from the Alexandria database"}, "values": {"filled_shells": {"La 5d": {"electrons_per_atom": 2.6, "centre_eV": -1.69, "lower_mark_eV": -5.5, "upper_mark_eV": -0.3}, "La 4f": {"electrons_per_atom": 0.1, "centre_eV": -1.37, "lower_mark_eV": -4.1, "upper_mark_eV": -0.2}, "In 5s": {"electrons_per_atom": 1.4, "centre_eV": -5.13, "lower_mark_eV": -7.7, "upper_mark_eV": -1.7}, "In 5p": {"electrons_per_atom": 2.5, "centre_eV": -2.01, "lower_mark_eV": -5.9, "upper_mark_eV": -0.5}, "Sn 5s": {"electrons_per_atom": 1.5, "centre_eV": -7.66, "lower_mark_eV": -8.8, "upper_mark_eV": -3.4}, "Sn 5p": {"electrons_per_atom": 3.4, "centre_eV": -2.79, "lower_mark_eV": -5.4, "upper_mark_eV": -0.8}}, "states_at_the_fermi_level_per_eV_per_atom": 0.34, "mean_states_per_eV_per_atom_in_ranges_from_the_fermi_level": {"−1.5 to 0 eV": 0.55, "−0.3 to 0 eV": 0.36, "0 to 0.3 eV": 0.28, "0 to 1.5 eV": 0.54}, "shares_at_the_fermi_level_percent": {"La 5d": 42, "In 5p": 18, "Sn 5p": 13, "La 4f": 4, "In 5s": 2, "Sn 5s": 1, "the rest": 19}, "states_at_the_fermi_level_per_eV_per_atom_of_its_element": {"La 5d": 0.72, "La 4f": 0.074, "In 5s": 0.026, "In 5p": 0.3, "Sn 5s": 0.025, "Sn 5p": 0.23}}, "ground_state": {"method": "r²SCAN", "program": "our DFT code", "energy_above_hull_meV_per_atom": 101, "magnetic_order": "none"}, "notes_on_the_results": {"notes": ["Within 1.5 eV of the Fermi level the density of states, per eV and atom and averaged over about 0.1 eV, is highest (0.98) at the upper end of that range. Within 1.5 eV of the Fermi level it is lowest (0.26) at +0.20 eV."]}, "run_times": {"this_property": ["Our DFT code, r²SCAN single point with density of states (10 atoms, 256 k-points, 1,575-point k-mesh for the density of states): 43 s on 16 vCPUs (Intel Xeon)."]}}